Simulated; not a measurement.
{"defect": "interstitial H", "place": "3.2 Å inside the electrode from interface 1", "stack": "amorphous HfO₂ between TiN(001) electrodes", "series": ["Interstitial H, in a stack of amorphous HfO₂ between TiN(001) electrodes, by its depth", "Interstitial H inside the electrode, for amorphous HfO₂ between electrodes, by the electrode"], "model": "The clean cell has 289 atoms and an area of 116 Å², with sides of 10.8 and 10.8 Å. It repeats the electrode and the oxide with no vacuum, so it's a shorted capacitor with two interfaces, whose outer planes of metal are 18.8 Å apart. The electrode is 5 atomic planes of rock-salt TiN(001). It has r²SCAN's lattice. The oxide has its exact formula, with no further oxygen for the electrode. So thin a glass lies partly in layers along the electrodes. The learned potential PET-MAD melted the oxide and cooled it over 19 ps to its bulk's density, with springs that kept the electrode whole and the layers from mixing. r²SCAN took the lowest of 3 such stacks, tried 14 local disturbances on it (none of the last round lowered it by over 0.06 eV), and relaxed its atoms and period. It is one model, and a real interface has many structures. A barrier comes from a straight line through the oxide's inner potentials, extended towards the metal, though in a glass they can bend. ", "method": "Plane-wave PAW DFT, with waves that fade out about a cutoff of 510 eV and end at 561, a shifted 2×2×1 k-mesh and 0.2 eV of Gaussian smearing, extrapolated to none. The meta-GGA r²SCAN relaxed all the atoms. The screened hybrid HSE06, the meta-GGA LAK and the GGA PBEsol are single points on its structures. Each functional's last run had a search for lower electronic states, and a free spin unless a note says otherwise. A hybrid gives the oxide the widest gap of these, and is the least suited to the metal. The learned potential PET-MAD tried it in 14 voids of this region, and relaxed 26 more starts around the best. r²SCAN relaxed 5 of the resulting forms. Before r²SCAN's lowest form was chosen, another learned potential relaxed 64 distortions of the best so far, and r²SCAN relaxed 3 of the new forms that it gave. The lattice is the clean stack's. Every formation energy includes r²SCAN's step to a 4×4×1 mesh, which is −0.01 eV. The oxide's band edges are its bulk's in the same functional, lined up by the potential at its inner atoms. A glass's lie in the tails of its bands. The cell is neutral, so any charge on the defect comes from the electrodes, whose Fermi level sets it. Every value is for this cell's 8.6 × 10¹³ defects per cm², with no correction to a lone defect. Inside the oxide that density favours smaller charges, lowers a positive defect's levels and raises a negative one's. No value has vibrations or temperature.", "known_errors": "Against 10 measured barriers for electrons, in stacks with stoichiometric interfaces, HSE06 was 1.34 eV off on average (42% of their size), mostly too low. That failed our check, as it did no better between like cases than predicting no change. Against 8 measured barriers for electrons, in stacks with oxidised interfaces, HSE06 was 0.80 eV off on average (25% of their size), mostly too low. That failed our check, as it did no better between like cases than predicting no change. A defect's shift of the barrier had the measured sign in 9 of 9 cases in HSE06, as a median over sites, though 7 of those medians were under 0.1 eV. No formation energy or size of a shift was checked. Where this model's barriers differ from a real gate's, a defect inside the oxide can take another charge there, and its energy differs by about its charge times that. In r²SCAN, doubling the cell's area (at one k-point) lowered the formation energies of charged defects inside the oxide by 0.07 to 0.21 eV in HfO₂ (four cases, averaging 3.5% of their mean size) and by 0.4 to 0.5 eV in SiO₂ (three, 23%). It moved two in amorphous Al₂O₃ by −0.1 and +0.7 eV, the second of which had rebuilt the small cell's glass, and two at an interface by up to 0.06 eV. A harder search, from other random starts, agreed within 0.02 eV in 22 of 23 sampled cases, and lowered one O vacancy in a glass by 1.4 eV (23%). Both used only PET-MAD. Further starts from another learned potential lowered 5 of 50 cases by over 0.1 eV, by a median of 0.4 eV (19%) and up to 4.8, and the method says whether this case had those. No search annealed, so a lower form can still be missed, above all in a glass.", "conventions": "A formation energy exchanges atoms with H₂ molecules. Edges and peaks count from the Fermi level, and the near atoms' places from the defect, with z rising through the oxide from interface 1 to 2. The barrier runs from the Fermi level to the oxide's conduction edge. The bands' shift fades towards a far electrode because the two are shorted. The barrier's shift follows that of the bands back to the nearer interface, and a positive one raises the electrode's effective work function.", "formation_energy_eV": {"HSE06": 2.35, "LAK": 2.44, "r²SCAN": 2.34, "PBEsol": 2.07}, "electron_barrier_of_the_clean_interface_eV": {"HSE06": 1.32, "LAK": 1.04, "r²SCAN": 1.04, "PBEsol": 0.93}, "shift_of_that_barrier_eV": {"HSE06": 0.0, "LAK": 0.0, "r²SCAN": 0.0, "PBEsol": 0.0}, "agreement_of_the_functionals": {"formation_energy": "the same sign in all, with a spread of 0.37 eV, or 16% of its mean size", "shift_of_the_barrier": "within 0.02 eV of zero in all, with a spread of 0.00 eV"}, "relaxed_structure": {"r²SCAN": {"bonds_angstrom": {"H290": {"Ti86": 1.77, "Ti102": 1.78, "Ti64": 1.8, "Ti74": 1.84}}, "largest_move_of_a_host_atom_angstrom": {"within 5 Å": 0.14, "beyond": 0.02}, "near_atoms_angstrom": {"H290": [0.0, 0.0, 0.0], "Ti86": [-1.19, 0.81, 1.02], "Ti102": [1.2, -0.8, 1.03], "Ti64": [-0.81, -1.22, -1.05], "Ti74": [0.84, 1.23, -1.08], "N54": [-1.32, 0.89, -1.14], "N70": [1.33, -0.87, -1.14], "N92": [0.89, 1.33, 1.15], "N82": [-0.89, -1.32, 1.18], "N106": [-1.23, 0.84, 3.13], "N122": [1.23, -0.8, 3.15], "N99": [1.65, -2.87, 1.07], "N59": [-0.4, -3.3, -1.03], "N83": [-3.3, 0.42, 1.04], "N60": [-2.89, -1.65, -1.04], "N91": [3.31, -0.41, 1.03], "N30": [-0.81, -1.24, -3.17]}}}, "other_minima_without_the_electronic_search": {"r²SCAN": [{"eV_higher": 0.06, "bonded_to": "four Ti"}, {"eV_higher": 0.1, "bonded_to": "three Ti and one N"}]}, "electrons": {"HSE06": {"oxide_edges_nearest_the_defect_in_the_clean_stack_eV": {"valence": -4.24, "conduction": 1.32}, "bader_charges": {"H290": -0.4, "Ti86": 1.84, "Ti102": 1.85, "Ti64": 1.83, "Ti74": 1.84}, "their_changes_from_the_clean_stack": {"Ti86": -0.03, "Ti102": -0.03, "Ti64": -0.04, "Ti74": -0.03}, "spin_on_the_near_atoms_muB": 0.0, "shift_of_the_oxide's_bands_eV_by_distance_from_that_interface": {"4 Å": 0.0, "7 Å": 0.0, "9 Å": 0.0, "12 Å": 0.0, "14 Å": 0.0}}, "LAK": {"oxide_edges_nearest_the_defect_in_the_clean_stack_eV": {"valence": -3.55, "conduction": 1.04}, "bader_charges": {"H290": -0.42, "Ti86": 1.87, "Ti102": 1.87, "Ti64": 1.86, "Ti74": 1.87}, "their_changes_from_the_clean_stack": {"Ti86": -0.03, "Ti102": -0.03, "Ti64": -0.03, "Ti74": -0.03}, "spin_on_the_near_atoms_muB": 0.0, "shift_of_the_oxide's_bands_eV_by_distance_from_that_interface": {"4 Å": 0.0, "7 Å": 0.0, "9 Å": 0.0, "12 Å": 0.0, "14 Å": 0.0}}, "r²SCAN": {"oxide_edges_nearest_the_defect_in_the_clean_stack_eV": {"valence": -3.4, "conduction": 1.04}, "bader_charges": {"H290": -0.39, "Ti86": 1.8, "Ti102": 1.8, "Ti64": 1.79, "Ti74": 1.8}, "their_changes_from_the_clean_stack": {"Ti86": -0.03, "Ti102": -0.03, "Ti64": -0.03, "Ti74": -0.03}, "spin_on_the_near_atoms_muB": 0.0, "shift_of_the_oxide's_bands_eV_by_distance_from_that_interface": {"4 Å": 0.0, "7 Å": 0.0, "9 Å": 0.0, "12 Å": 0.0, "14 Å": 0.0}}, "PBEsol": {"oxide_edges_nearest_the_defect_in_the_clean_stack_eV": {"valence": -2.97, "conduction": 0.93}, "bader_charges": {"H290": -0.34, "Ti86": 1.69, "Ti102": 1.7, "Ti64": 1.69, "Ti74": 1.7}, "their_changes_from_the_clean_stack": {"Ti86": -0.03, "Ti102": -0.03, "Ti64": -0.04, "Ti74": -0.03}, "spin_on_the_near_atoms_muB": 0.0, "shift_of_the_oxide's_bands_eV_by_distance_from_that_interface": {"4 Å": 0.0, "7 Å": 0.0, "9 Å": 0.0, "12 Å": 0.0, "14 Å": 0.0}}}, "run_times": ["survey of an interstitial's places with the learned potential PET-MAD (290 atoms): 73 s on 16 vCPUs (AMD EPYC).", "search of the defect's forms with the learned potential PET-MAD (290 atoms): 190 s on 16 vCPUs (AMD EPYC).", "relaxation with r²SCAN, 9 runs (289 to 290 atoms): 139 to 1,079 s each on 16 vCPUs (AMD EPYC, AMD EPYC 9755, Intel Xeon, Intel Xeon 6975P-C, Intel Xeon Platinum 8375C).", "single point with r²SCAN, 3 runs (289 to 290 atoms): 343 to 2,278 s each on 32 vCPUs (AMD EPYC, AMD EPYC 9755).", "relaxations with a learned potential, and not DFT (290 atoms): 11 s on one shared H100.", "single point with r²SCAN (290 atoms): 20 s on one H100.", "single point with HSE06 (289 atoms): 304 s on one H200.", "single point with HSE06 (290 atoms): 387 s on one H100.", "single point with LAK (289 atoms): 721 s on 32 vCPUs (AMD EPYC).", "single point with LAK (290 atoms): 60 s on one H100.", "single point with PBEsol (289 atoms): 436 s on 32 vCPUs (AMD EPYC).", "single point with PBEsol (290 atoms): 38 s on one H100."]}